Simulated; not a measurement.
{"formula": "Ba2SiTe2S2", "space_group": "P2_1/m", "property": "electronic permittivity and Born charges", "method": {"name": "HSE06 perturbation theory, with the ions held, on the structure from r²SCAN+rVV10", "program": "dft", "known_error": "In our tests of HSE06 on 19 crystals without moments, the electronic permittivity was typically 2% from the measured one, and at worst 35% too low."}, "notes": ["The indices and the reflectance, at normal incidence, hold well below the gap and above the vibrations, and the polarisability is by Clausius and Mossotti's relation. A single permittivity is a mean over directions, and the single index and the reflectance follow from the mean electronic permittivity. The principal indices are listed lowest first, and the birefringence is their spread.", "Tensors have x along a and y in the plane of a and b, and a Born tensor is that of the atom at its site's listed position, with a row for each direction of the field. An element's sites are numbered in the structure's order.", "The structure's stability wasn't tested in HSE06.", "The values leave out spin–orbit coupling.", "The remaining notes are on the crystal's structure and ground state.", "The gap in r²SCAN+rVV10 is typically 20 to 30% too narrow, by our tests.", "With spin–orbit coupling a gap in r²SCAN+rVV10 is usually too narrow, so it needn't be nearer the real one than the gap without."], "caution": "Some of these results are doubtful; see the notes after them.", "values": {"electronic_permittivity": 5.38, "refractive_index": 2.32, "principal_refractive_indices": [2.282, 2.291, 2.382], "birefringence": 0.1, "reflectance_below_the_gap": 0.158, "electronic_polarisability_Å3_per_formula_unit": 31.1, "electronic_permittivity_tensor": [[5.32, 0, -0.16], [0, 5.21, 0], [-0.16, 0, 5.6]], "born_charges_e": [{"site": "Ba1", "mean": 2.55, "tensor": [[2.88, 0, -0.25], [0, 2.67, 0], [-0.05, 0, 2.08]]}, {"site": "Ba2", "mean": 2.89, "tensor": [[2.55, 0, 0.26], [0, 2.82, 0], [0.03, 0, 3.3]]}, {"site": "Si", "mean": 2.4, "tensor": [[2.34, 0, -0.27], [0, 2.03, 0], [-0.27, 0, 2.82]]}, {"site": "Te1", "mean": -1.95, "tensor": [[-2.33, 0, 0.53], [0, -1.56, 0], [0.71, 0, -1.96]]}, {"site": "Te2", "mean": -1.82, "tensor": [[-1.62, 0, -0.26], [0, -1.51, 0], [-0.44, 0, -2.34]]}, {"site": "S", "mean": -2.03, "tensor": [[-1.91, -0.2, -0.01], [-0.17, -2.23, -0.1], [0.01, -0.07, -1.95]]}]}, "structure": {"cell": {"a": 7.223, "b": 6.99, "c": 9.173, "beta": 108.55}, "sites": [["Ba", "2e", 0.2069, 0.25, 0.0474], ["Ba", "2e", 0.2251, 0.25, 0.5578], ["Si", "2e", 0.7971, 0.25, 0.2035], ["Te", "2e", 0.6079, 0.25, 0.3906], ["Te", "2e", 0.6268, 0.25, 0.9188], ["S", "4f", 0.0148, 0.5082, 0.7459]], "relaxed_in": "r²SCAN+rVV10", "starting_structure": "a calculated one from the Open Quantum Materials Database"}, "ground_state": {"method": "r²SCAN+rVV10", "program": "dft", "energy_above_hull_meV_per_atom": 0, "magnetic_order": "none"}, "notes_on_the_results": {"notes": ["Those differ slightly, which adds to the error of any difference between the runs, and can by itself fail a check.", "The field's k-mesh was a little too coarse. So HSE06's response is corrected by two thirds of the change that r²SCAN shows from that mesh to a converged one, since HSE06's electronic permittivity changed by about that share in our tests. Uncorrected, the mean electronic permittivity is 5.24."]}, "run_times": {"this_property": ["HSE06 single point (14 atoms, 12 k-points): 26 s on 16 vCPUs (Intel Xeon).", "HSE06 DFPT permittivity and Born charges with their ground state (14 atoms, 12 k-points): 9.1 min on 32 vCPUs (Intel Xeon).", "r²SCAN DFPT permittivity and Born charges with their ground state (14 atoms, 12 k-points): 75 s on 16 vCPUs (Intel Xeon).", "r²SCAN DFPT permittivity and Born charges with their ground state (14 atoms, 36 k-points, further k-points of its own for the field's response): 42 s on 16 vCPUs (AMD EPYC).", "Together these used 5.5 vCPU-hours."]}}